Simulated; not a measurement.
{"subject": "A step of wet etching: the W–O bond of WO₂(OH)–OWO₂OH, attacked in water by OH⁻, with 2 further water molecules", "context": "The cluster is a free molecule that stands for one site of WO₃, as on the metal in an oxidising bath, with no lattice to hold it. A metal starts with at most four neighbours here, fewer than it has in many solids, and so may react far more easily than its film. Its levels include its uptake of water, which is taken to be fast, so they aren't like for like with a nonmetal's. It can take up only the case's own few waters, which it shares with any second metal, so it may still have too few. The etchant is met in TMAH, KOH and ammonia baths. Clusters and etchants are crossed systematically, so this needn't be a workable etch, and one step's rate isn't a film's etch rate.", "cluster_smiles": "[O]=[W](=[O])([OH])[O:2][W:1](=[O])(=[O])[OH]", "etchant_smiles": "[OH-:3]", "numbered_atoms": "1 is the centre, 2 leaves it, and 3 or an atom like it attacks. Protons on N, O, S and halogens are free to move, so the names are of the starting forms.", "total_charge": -1, "method": {"search": "A learned potential (OrbMol-v2), with a correction for the solvent that we fitted to DFT, searched at random for the complexes, intermediates and saddles, with protons passing directly or by way of the other molecules. It kept only paths on which the named etchant breaks the named bond, though a water may bind the centre too, and which leave the cluster's other bonds whole. So an attack by another of the molecules, on another bond or on a capping group may be faster. It also left out structures with a further bridge to a metal, which can be much lower. Most of that search ran on a quicker network that we taught to copy the potential, which then refined the lowest. A second search tried more of the waters on each metal, and other ways of sharing them and their protons, at the minima and saddles of the likelier paths, and a third did so again at those that then seemed to decide the barrier. DFT converged those that seemed clearly lower, and ωB97M-V chose among them. B3LYP-D4 binds each of a metal's ligands about 10 kJ/mol more weakly than ωB97M-V. That, and its liking for H₃O⁺, were then allowed for in choosing those forms, the paths and the side wells. All structures are closed shells, so no path by way of radicals, or of the solid's own electrons and holes, was searched.", "structures_and_vibrations": "B3LYP-D4 in PySCF, in a C-PCM continuum of water with SMD's radii (but at least 2 Å for metals), then converged the lowest candidates, followed each saddle downhill to both its ends by relaxations in short steps, and gave the vibrations, by differences of its forces. Its basis is def2-SVP on H to F, and def2-TZVP on heavier atoms without the main groups' f functions, with diffuse functions on N, chalcogens and halogens. Every structure, vibration and energy here is from DFT or beyond. ", "energies": "Final energies are single points by PySCF, in the def2-TZVPD basis with density fitting, in SMD's continuum of water at 25 °C, with SMD18's radii for Br and I and at least 2 Å for each metal. Elements past Kr have def2's scalar-relativistic core potentials, and there is no other relativity, no spin–orbit coupling and no counterpoise correction. The second continuum is C-PCM, with 1.2 times the van der Waals radii (1.32 Å for H, and at least 2.4 Å for metals) and no surface tensions. The values in a vacuum are on the same structures. There most ions with two or more negative charges don't bind their last electrons, which only the basis holds in. CCSD(T) is a composite estimate of its basis limit in a vacuum, with ωB97M-V's solvation energy added: Hartree–Fock in quadruple zeta, MP2's correlation extrapolated from triple and quadruple zeta (both by PySCF), and Psi4's DLPNO-CCSD(T) less its local MP2 in triple zeta, with its normal cut-offs, but for a tight one on pairs and looser ones on triples. The bases are jun-cc-pV(n+d)Z for H, B to F and Al to Cl, cc-pwCVnZ for the d block, and aug-cc-pwCVnZ less its highest diffuse shell for the heavier p block, with core potentials from Cu on. The d block's outer cores and the heavier p block's d shells are correlated, and other cores are frozen. On 14 small reactions of ours, the local approximation was 0.014 eV (0.6% of their mean size) from canonical CCSD(T) on average, and at most 0.04 eV (3%), and bound every complex a little too weakly.", "charges_and_bond_orders": "Charges, Wiberg's bond orders (both in intrinsic atomic orbitals) and frontier levels are ωB97M-V's in SMD. Atoms are numbered by their lines in that point's own structure, and angles are in degrees.", "free_energies": "A free energy adds to each method's energy the zero-point and thermal terms of a rigid rotor and harmonic oscillator, with Grimme's free-rotor entropy for soft modes, at 1 mol/L. Each state is the lowest arrangement that was found for it, with no symmetry number or entropy of conformers, so values are for one bond. Changes of conformer and of hydrogen bonds, the moves of protons away from an intermediate's centre or within the reactants' and products' complexes, and a metal's uptake of water are all taken to be fast.", "barriers_and_rates": "The barrier is the largest rise in free energy along the path, from the separate reactants, their complex, or any intermediate that is reached before that rise's top. B3LYP-D4, with estimated thermal terms, judges which minima off the path are so reached. But where such a minimum seemed deep enough to raise the barrier, and its way in lay within about 30 kJ/mol of that top, ωB97M-V at 25 °C settles it for all methods. Every method's barrier is along the path that is lowest by ωB97M-V, which needn't be its own lowest. Rates are Eyring's, with no tunnelling or recrossing. The continuum is that of pure water at 25 °C at every temperature, which is a rough stand-in for a hot or concentrated bath, and its own entropy is counted in the energy. Bringing molecules together costs a gas's entropy here, so a barrier from the separate reactants probably grows too fast with temperature, by roughly 15 kJ/mol in 100 K, and these rates give no reliable activation energy."}, "known_errors": "These calculations missed their check against measurements, in every method. On 31 measured rates of molecules in water, ωB97M-V's barriers are 13 kJ/mol (17%) off on average, which is over a hundredfold in rate. It orders 49 of 53 clearly different pairs of molecules' rates rightly, but its differences are about as far off as the measured ones are large. Against 19 etch rates of Si, Ge and their compounds, each taken as one site's barrier, it's 27 kJ/mol (30%) off, and orders only 16 of 21 clear pairs rightly, so it doesn't predict selectivities. Its 22 activation energies are 30 kJ/mol (51%) too low on average. No molecule tested an oxidation, fluoride's attack on Si, or any bond of Si or Ge but Si–O, and nothing tested HfO₂, ZrO₂, a low-k film or any III–V compound but AlN. For metals, ωB97M-V's barriers are 15 kJ/mol (29%) too low on average for eight exchanges on dissolved Al and Ga. Against nine etch rates of metals' oxides they are 44 (54%) too low, and order only 8 of 14 clear pairs rightly. Water's own path also runs in such a bath, so a barrier above water's doesn't mean that this etchant slows the step. In our own tests, three new searches in place of the one, with an earlier and less thorough way of following them up, moved 102 barriers by 4 kJ/mol (6%) on average, 13 of them by over 10, and by at most 26. Converging and vibrating the structures again in a triple-zeta basis on every atom moved 21 smaller cases' barriers by 1.2 kJ/mol (1.4%) on average, and by at most 4. The forces leave out the grid's response. Adding it, on a finer grid, moved 34 structures' free energies by 0.3 kJ/mol on average (0.4% of a typical barrier), and by at most 3.", "separate_reactants": {"about": "The zero of every level is the cluster alone at 1 mol/L, and the etchant together with its waters at 1 mol/L, each in the continuum. Its metal has taken up no more water there, so the other levels include any that it then binds.", "cluster": {"centre": "W6", "centre's_charge": 2.16, "centre's_neighbours": [{"atoms": "W6–O5", "group": "O(W), which leaves", "length_ang": 1.892, "bond_order": 0.8, "charge": -0.81, "hydrogen_bonds_accepted": 0}, {"atoms": "W6–O7", "group": "OH", "length_ang": 1.877, "bond_order": 0.91, "charge": -0.78, "hydrogen_bonds_accepted": 0, "angle_from_the_leaving_atom": 113}, {"atoms": "W6–O8", "group": "O", "length_ang": 1.726, "bond_order": 1.68, "charge": -0.71, "hydrogen_bonds_accepted": 0, "angle_from_the_leaving_atom": 110}, {"atoms": "W6–O9", "group": "O", "length_ang": 1.725, "bond_order": 1.69, "charge": -0.71, "hydrogen_bonds_accepted": 0, "angle_from_the_leaving_atom": 109}], "highest_filled_eV": -11.31, "lowest_empty_eV": 0.129, "imaginary_modes_counted_as_real_per_cm": ["20i"]}, "etchant_with_its_waters": {"molecules": "OH⁻ + 2 H₂O", "highest_filled_eV": -9.597}}, "mechanism": "hydrolysis, in which the metal's uptake of water isn't counted as a step of its own", "lowest_path_found": [{"point": "the reactants' complex", "molecules": "W₂H₅O₉⁻ + H₂O", "free_energy_at_25_C_kJ_per_mol": {"ωB97M-V": -126.2, "PBE0-D3(BJ)": -118.6, "r²SCAN-D4": -130.5, "LC-ωPBE-D3(BJ)": -123.2, "ωB97M-V in C-PCM": -170.3}, "energy_without_thermal_terms_by_ωB97M-V_kJ_per_mol": -209.7, "centre": "W6", "centre's_charge": 2.05, "centre's_neighbours": [{"atoms": "W6–O5", "group": "O(W), which leaves", "length_ang": 1.958, "bond_order": 0.67, "charge": -0.85, "hydrogen_bonds_accepted": 0}, {"atoms": "W6–O7", "group": "O", "length_ang": 1.737, "bond_order": 1.65, "charge": -0.73, "hydrogen_bonds_accepted": 0, "angle_from_the_leaving_atom": 98}, {"atoms": "W6–O8", "group": "O", "length_ang": 1.737, "bond_order": 1.67, "charge": -0.71, "hydrogen_bonds_accepted": 0, "angle_from_the_leaving_atom": 99}, {"atoms": "W6–O9", "group": "OH", "length_ang": 1.942, "bond_order": 0.76, "charge": -0.84, "hydrogen_bonds_accepted": 0, "angle_from_the_leaving_atom": 153}, {"atoms": "W6–O10", "group": "OH₂", "length_ang": 2.346, "bond_order": 0.22, "charge": -0.74, "hydrogen_bonds_accepted": 0, "angle_from_the_leaving_atom": 79}, {"atoms": "W6–O12", "group": "OH₂", "length_ang": 2.305, "bond_order": 0.23, "charge": -0.75, "hydrogen_bonds_accepted": 0, "angle_from_the_leaving_atom": 82}]}, {"point": "saddle 1", "what": "Between the two ends of its descents, W6–O5 breaks.", "unstable_mode_per_cm": "46i", "that_mode_mostly_changes": ["O5–W6"], "free_energy_at_25_C_kJ_per_mol": {"ωB97M-V": -101.7, "PBE0-D3(BJ)": -89.8, "r²SCAN-D4": -104.2, "LC-ωPBE-D3(BJ)": -97.7, "ωB97M-V in C-PCM": -154.7}, "energy_without_thermal_terms_by_ωB97M-V_kJ_per_mol": -179.5, "note": "By ωB97M-V, with the thermal terms, it lies under a neighbouring minimum, and so is no barrier from that side.", "centre": "W6", "centre's_charge": 2.08, "centre's_neighbours": [{"atoms": "W6–O5", "group": "OH(W), which leaves", "length_ang": 3.111, "bond_order": 0.04, "charge": -0.85, "hydrogen_bonds_accepted": 0}, {"atoms": "W6–O7", "group": "O", "length_ang": 1.774, "bond_order": 1.38, "charge": -0.84, "hydrogen_bonds_accepted": 1, "angle_from_the_leaving_atom": 74}, {"atoms": "W6–O9", "group": "O", "length_ang": 1.775, "bond_order": 1.37, "charge": -0.84, "hydrogen_bonds_accepted": 1, "angle_from_the_leaving_atom": 73}, {"atoms": "W6–O10", "group": "OH", "length_ang": 1.914, "bond_order": 0.79, "charge": -0.85, "hydrogen_bonds_accepted": 0, "angle_from_the_leaving_atom": 69}, {"atoms": "W6–O12", "group": "O", "length_ang": 1.747, "bond_order": 1.57, "charge": -0.8, "hydrogen_bonds_accepted": 0, "angle_from_the_leaving_atom": 178}]}, {"point": "the products' complex", "molecules": "WH₆O₆ + WHO₄⁻", "free_energy_at_25_C_kJ_per_mol": {"ωB97M-V": -101.0, "PBE0-D3(BJ)": -93.0, "r²SCAN-D4": -105.9, "LC-ωPBE-D3(BJ)": -96.8, "ωB97M-V in C-PCM": -148.0}, "energy_without_thermal_terms_by_ωB97M-V_kJ_per_mol": -182.1, "centre": "W6", "centre's_charge": 2.08, "centre's_neighbours": [{"atoms": "W6–O5", "group": "O(W), which leaves", "length_ang": 3.582, "bond_order": 0, "charge": -0.73, "hydrogen_bonds_accepted": 1}, {"atoms": "W6–O7", "group": "O", "length_ang": 1.772, "bond_order": 1.4, "charge": -0.85, "hydrogen_bonds_accepted": 1}, {"atoms": "W6–O8", "group": "O", "length_ang": 1.775, "bond_order": 1.38, "charge": -0.85, "hydrogen_bonds_accepted": 1}, {"atoms": "W6–O9", "group": "OH", "length_ang": 1.9, "bond_order": 0.83, "charge": -0.85, "hydrogen_bonds_accepted": 0}, {"atoms": "W6–O11", "group": "O", "length_ang": 1.756, "bond_order": 1.53, "charge": -0.83, "hydrogen_bonds_accepted": 0}]}], "barrier": {"at_25_C_kJ_per_mol": {"ωB97M-V": 25.2, "PBE0-D3(BJ)": 28.8, "r²SCAN-D4": 26.3, "LC-ωPBE-D3(BJ)": 26.4, "ωB97M-V in C-PCM": 22.3}, "range_over_the_methods_kJ_per_mol": 6.5, "that_range_as_percent_of_ωB97M-V's_barrier": 26, "by_ωB97M-V_it_runs": "from the reactants' complex to the products' complex", "its_parts_by_ωB97M-V_kJ_per_mol": {"energy_in_a_vacuum": 13.5, "the_continuum": 14.0, "zero_point_energy": -2.9, "thermal_enthalpy": -0.6, "minus_T_times_entropy": 1.1}, "the_same_rise_by_the_structures'_B3LYP-D4_kJ_per_mol": 28.9}, "rates": [{"celsius": 25, "barrier_by_ωB97M-V_kJ_per_mol": 25.2, "log10_of_the_rate_per_second_with_1_mol_per_L_of_etchant": {"ωB97M-V": 8.4, "PBE0-D3(BJ)": 7.8, "r²SCAN-D4": 8.2, "LC-ωPBE-D3(BJ)": 8.2, "ωB97M-V in C-PCM": 8.9}}, {"celsius": 80, "barrier_by_ωB97M-V_kJ_per_mol": 25.5, "log10_of_the_rate_per_second_with_1_mol_per_L_of_etchant": {"ωB97M-V": 9.1, "PBE0-D3(BJ)": 8.6, "r²SCAN-D4": 8.9, "LC-ωPBE-D3(BJ)": 8.9, "ωB97M-V in C-PCM": 9.5}}], "net_reaction": {"about": "That bond's reaction with the neutral reagent, between separate molecules in the continuum with no explicit water, each at 1 mol/L but for water, which is pure. Against eight measured equilibria, ωB97M-V's net reactions are 28 kJ/mol (109%) too favourable for the four in which HF replaces a borate's OH, and 6 (47%) off on average for the rest.", "smiles": "O + [O]=[W](=[O])([OH])[O][W](=[O])(=[O])[OH] >> [O]=[W](=[O])([OH])[OH] + [O]=[W](=[O])([OH])[OH]", "free_energy_at_25_C_kJ_per_mol": {"ωB97M-V": 1.2, "PBE0-D3(BJ)": 3.6, "r²SCAN-D4": 1.2, "LC-ωPBE-D3(BJ)": 4.3, "CCSD(T)": 12.2, "ωB97M-V in C-PCM": -3.8}, "energy_without_thermal_terms_by_ωB97M-V_kJ_per_mol": 19.2}, "starts_in_the_search": 10630, "doubts": ["Some of these results are doubtful; see the notes after them."], "series": ["MO₂(OH)–OMO₂OH, in which what changes is the element M", "WO₂(OH)–OWO₂OH with each etchant"], "structures_ang": {"the separate cluster": ["O -0.228 2.588 -0.839", "W -0.956 1.049 -1.123", "O -0.570 0.574 -2.736", "O -2.811 1.260 -0.918", "O -0.239 -0.227 0.076", "W 1.154 -0.671 1.278", "O 2.332 -1.953 0.576", "O 2.083 0.738 1.639", "O 0.449 -1.233 2.748", "H -3.438 0.774 -1.482", "H 2.223 -2.899 0.780"], "the reactants' complex": ["O 0.447 3.025 -0.159", "W 0.801 1.889 1.159", "O 2.010 2.594 2.228", "O -0.678 1.556 2.077", "O 1.399 0.242 0.484", "W 0.904 -1.584 -0.020", "O 1.637 -1.595 -1.595", "O 2.023 -2.450 0.988", "O -0.368 -3.041 -0.192", "O -0.507 -1.229 1.821", "O -0.264 1.625 -2.405", "O -0.891 -0.501 -0.977", "H -0.030 2.240 -1.667", "H -1.118 -2.884 -0.787", "H -1.345 -1.714 1.767", "H -1.582 -0.214 -0.359", "H -1.027 2.029 -2.845", "H -0.673 0.302 -1.545", "H -0.736 -0.291 2.027"], "saddle 1": ["O -1.689 2.565 -1.459", "W -1.631 0.982 -0.738", "O -2.578 -0.004 -1.815", "O -2.903 1.356 0.689", "O 0.142 0.369 -1.288", "W 2.380 -1.071 0.322", "O 0.932 -2.088 0.452", "O -1.419 -0.903 0.652", "O 2.091 0.480 1.135", "O 2.895 -0.827 -1.505", "O -0.207 1.721 0.895", "O 3.677 -1.880 1.168", "H -2.109 -1.568 0.503", "H 3.777 -1.121 -1.787", "H -0.544 -1.382 0.566", "H -0.600 1.791 1.778", "H 0.672 1.244 1.003", "H -3.017 0.678 1.373", "H 0.132 -0.343 -1.944"], "the products' complex": ["O 0.931 2.573 1.565", "W 0.229 1.410 0.481", "O 1.792 1.981 -1.187", "O 1.541 0.017 0.587", "O -1.069 0.677 1.395", "W -0.927 -2.838 0.716", "O 0.827 -2.611 0.830", "O -1.443 -2.251 -0.878", "O -1.790 -1.827 2.073", "O -0.444 0.173 -1.391", "O -1.335 -4.536 0.903", "O -0.753 2.704 -0.598", "H 1.274 -0.937 0.606", "H 0.265 0.062 -2.045", "H -1.196 2.352 -1.385", "H 2.708 1.720 -0.995", "H 1.820 2.923 -1.425", "H -1.622 -0.852 1.969", "H -0.809 -0.742 -1.220"]}, "notes_on_the_results": {"doubts": ["The highest point of the climb is the products' complex, and no saddle, so the barrier is only a rough one."]}, "run_times": ["search by a learned potential (OrbMol-v2) plus a model of solvation, 6 runs (8 to 19 atoms): 68 to 1,191 s each on 16 vCPUs (AMD EPYC, Intel Xeon).", "convergence of saddles, with the descents to their ends, by B3LYP-D4 in C-PCM water, in PySCF, 2 runs (19 atoms): 610 to 669 s each on 8 vCPUs (AMD EPYC, Intel Xeon).", "relaxation of the lowest candidates by B3LYP-D4 in C-PCM water, in PySCF, 5 runs (11 to 19 atoms): 319 to 675 s each on 8 vCPUs (AMD EPYC, Intel Xeon).", "vibrations by B3LYP-D4 in C-PCM water, in PySCF, 6 runs (11 to 19 atoms): 156 to 845 s each on 16 vCPUs (AMD EPYC, Intel Xeon).", "def2-TZVPD single points in PySCF, in four functionals in SMD water, and in ωB97M-V also in C-PCM and a vacuum, 10 runs (3 to 19 atoms): 18 to 1,408 s each on 4 vCPUs (AMD EPYC, Intel Xeon).", "relaxation of the lowest candidates by B3LYP-D4 in C-PCM water, in PySCF, 3 runs (3 to 8 atoms): 17 to 78 s each on 4 vCPUs (AMD EPYC).", "vibrations by B3LYP-D4 in C-PCM water, in PySCF, 3 runs (3 to 8 atoms): 7 to 67 s each on 4 vCPUs (AMD EPYC).", "search by a learned potential (OrbMol-v2) plus a model of solvation, 2 runs (3 to 7 atoms): 10 to 144 s each on 4 vCPUs (AMD EPYC)."]}